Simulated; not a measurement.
{"formula": "Bi2Te3", "space_group": "R-3c", "property": "band gap under pressure", "method": {"name": "r²SCAN+rVV10, from cells of slightly less and more volume with the shape and atoms relaxed, at 0 K", "program": "dft", "known_error": "In our tests of r²SCAN on nine mostly stiff crystals without moments, the gap's dE/d ln V was on average 1.0 eV from the measured one and its dE/dP 7 meV per GPa, though a soft crystal's error per GPa can be many times that."}, "notes": ["The remaining notes are on the crystal's structure and ground state.", "The ground state's two gaps alone don't show whether spin–orbit coupling has inverted the bands.", "Without spin–orbit coupling, the gap in r²SCAN+rVV10 of a compound of Pb, Bi or Po can be far wider than the real one, as it is in PbTe and Bi₂Te₃.", "With spin–orbit coupling a gap in r²SCAN+rVV10 is usually too narrow, unless the bands are inverted, so it needn't be nearer the real one than the gap without."], "caution": "Some of these results are doubtful; see the notes after them.", "values": {"gap_slope_with_pressure_meV_per_GPa": 26.3, "gap_slope_with_log_volume_eV": -1.1, "least_direct_gap_slope_with_log_volume_eV": -0.51, "hydrostatic_bulk_modulus_GPa": 41.9}, "measured": ["Measured on Bi2Te3 (alpha, rhombohedral tetradymite, R-3m): bulk modulus 32.5 GPa.", "Measured on Bi2Te3 (R-3m): bulk modulus 37.4 GPa (at room temperature).", "Measured on Bi2Te3 (R-3m): pressure slope of the gap -20 meV/GPa."], "structure": {"cell": {"a": 7.856, "c": 21.165}, "sites": [["Bi", "12c", 0, 0, 0.1538], ["Te", "18e", 0.3039, 0, 0.25]], "relaxed_in": "r²SCAN+rVV10", "starting_structure": "a calculated one from the Alexandria database"}, "ground_state": {"method": "r²SCAN+rVV10", "program": "dft", "energy_above_hull_meV_per_atom": 110, "band_gap_eV": 0.61, "band_gap_with_spin_orbit_eV": 0.24, "magnetic_order": "none"}, "notes_on_the_results": {"notes": ["With 2% less and more volume (steps of 0.02 in ln V), and the shape and atoms relaxed, the pressure changes by +0.89 and −0.79 GPa, which is a bulk modulus of 41.9 GPa. Each 1% of volume changes a by 0.36% and c by 0.29%.", "The r²SCAN+rVV10 gap changes by +23 meV when squeezed and by −21 meV when stretched, so dE/d ln V is −1.10 eV and dE/dP is 26.3 meV per GPa.", "The least direct gap changes by +11 meV when squeezed and by −9 meV when stretched, so its dE/d ln V is −0.51 eV and its dE/dP is 12.2 meV per GPa.", "A slope of under 1 eV in the volume is within the method's error, so even its sign is unsure.", "Spin–orbit coupling more than halves the gap in r²SCAN+rVV10, so these values, which leave it out, may be far off.", "The remaining notes are on the crystal's structure and ground state.", "The crystal lies 110 meV per atom above another structure of this formula, a measured one (COD 9012064) in space group R-3m."]}, "run_times": {"this_property": ["r²SCAN+rVV10 relaxation in a fixed cell, 5 runs (10 atoms, 100 k-points): from 6 s (3 steps) to 10 s (2 steps) on 16 vCPUs, summing to 36 s.", "r²SCAN+rVV10 single point with band energies, 3 runs (10 atoms, 4×4×4 k-mesh, bands at 16 k-points): 17 to 26 s each on 4 vCPUs (Intel Xeon), summing to 68 s.", "Together these used 14 vCPU-minutes."]}}